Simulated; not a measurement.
{"conductor": "Al3Ir (space group P6_3/mmc)", "space_group": "P6_3/mmc (194)", "shape": "a free-standing (11-20) film", "atoms_in_the_bare_cut's_repeat": "Al42Ir14", "nominal_thickness_nm_at_r²SCAN's_lattice": 1.49, "series": ["The (11-20) films of Al3Ir (space group P6_3/mmc)"], "about": "The ballistic conductance counts the channels that are open along the current, with the atoms at rest. It's the most that this perfect periodic structure could pass, with ideal contacts, and isn't a resistivity: a real line conducts far less once it's longer than a mean free path, and roughness can scatter its surface's states most.", "method": "Plane-wave PAW DFT in VASP, in r²SCAN, PBEsol, RPBE and PBEsol+SOC, at 450 eV, with the datasets Al and Ir, about 15 Å of vacuum and no dipole correction. The structure is r²SCAN's, and in PBEsol and RPBE it's scaled evenly to that method's own bulk volume, without being relaxed again. PBEsol+SOC adds spin–orbit coupling to PBEsol's converged potential, without further self-consistency. The self-consistent run, which gives the work function, has a Gaussian smearing of 0.06 eV, and k-points that span 60 Å or more. In its fixed potential we took the bands and their slopes at 42 k-points in r²SCAN. Our own script then continued each level linearly across its cell of that mesh, found the chemical potential at 300 K, and averaged the number of open channels over the electrons' energies. The bulk's values are calculated likewise, along the same direction. The nominal thickness is that of a layer that holds the conductor's atoms at the bulk's mean volume for an atom. The excess energy is at 0 K, over as much of the bulk crystal as its atoms make. 1 fΩ m² is 10⁻¹⁵ Ω m², and one quantum is 77.5 µS.", "structure_found_by": "It's a flat cut through the crystal. It keeps r²SCAN's bulk lattice along its plane, in the shortest repeat. PBEsol relaxed all its atoms, both as cut and from a shaken start with no symmetry. The shaken one ended no lower, to within 14 meV, so r²SCAN then relaxed the other. Longer repeats and other packings weren't searched, so it needn't be the lowest form, and a real film might reconstruct or break up. r²SCAN's relaxation has 0.1 eV of smearing, and k-points that span 40 Å or more. With those it also tried a start with parallel moments and one with mixed signs. No moment of 0.1 μB stayed that lowers the cell by 3 meV, so the final runs start with no spin.", "tests": "Our sums gave free electrons' exact conductance within 1% in one, two and three dimensions, but they can miscount at a node or a small gap, usually upwards, unless the mesh there is very fine. Several metals' bulk conductances are within about 1% of those that a second code, our DFT code, gave by another method, and CoSi's and CuAl2's within 3%. A finer mesh moved most tested bulks' by at most about 1%. In seven films, of Cu, Ru, Mo, NiAl, MoP, CoSi and NbAs, a cutoff of 600 eV, 5 Å more vacuum, denser k-points or a finer mesh for the bands moved r²SCAN's conductance by at most 1.1%, its excess energy by 0.4% and its work function by 0.03 eV (0.7%). ", "lab_check": "The conductance hasn't been checked against measurements. The work functions missed our check, on 24 clean faces of ten elements, in films of 1.5 nm or more, against Derry, Kern and Worth's recommended values (as arXiv:1902.07811 quotes them). On average r²SCAN's were 0.28 eV (5.9%) off, PBEsol's 0.20 eV (4.2%) and RPBE's 0.41 eV (8.7%), mostly too low, where our mark was 5%. Their changes between faces were 38 to 43% off, against a mark of 35%, though about 89% had the right sign.", "results": {"r²SCAN": {"ballistic_conductance_along": {"[1-100]": {"in_quanta_of_2e2_over_h_per_nm_of_width": 6.68, "per_area_of_the_cross_section_per_fOhm_m2": 0.346, "the_bulk's_per_fOhm_m2": 0.234, "over_the_bulk's": 1.48, "quanta_with_the_chemical_potential_shifted_by_eV": {"-0.2": 6.06, "-0.1": 6.39, "+0.1": 6.9, "+0.2": 6.05}}, "[0001]": {"in_quanta_of_2e2_over_h_per_nm_of_width": 3.94, "per_area_of_the_cross_section_per_fOhm_m2": 0.204, "the_bulk's_per_fOhm_m2": 0.333, "over_the_bulk's": 0.614, "quanta_with_the_chemical_potential_shifted_by_eV": {"-0.2": 4.13, "-0.1": 4.11, "+0.1": 3.98, "+0.2": 3.74}}}, "density_of_states_at_the_chemical_potential_per_eV_and_atom_of_the_conductor": 0.147, "the_bulk's_density_of_states": 0.224, "work_function_eV": 4.58, "excess_energy_eV_per_atom": 0.17, "excess_energy_per_nominal_surface_J_m2": 1.33}, "PBEsol": {"lengths_scaled_by": 0.9998, "ballistic_conductance_along": {"[1-100]": {"in_quanta_of_2e2_over_h_per_nm_of_width": 6.86, "per_area_of_the_cross_section_per_fOhm_m2": 0.356, "the_bulk's_per_fOhm_m2": 0.264, "over_the_bulk's": 1.35, "quanta_with_the_chemical_potential_shifted_by_eV": {"-0.2": 6.2, "-0.1": 6.53, "+0.1": 6.73, "+0.2": 6.25}}, "[0001]": {"in_quanta_of_2e2_over_h_per_nm_of_width": 4.23, "per_area_of_the_cross_section_per_fOhm_m2": 0.219, "the_bulk's_per_fOhm_m2": 0.392, "over_the_bulk's": 0.559, "quanta_with_the_chemical_potential_shifted_by_eV": {"-0.2": 4.34, "-0.1": 4.27, "+0.1": 4.43, "+0.2": 4.99}}}, "density_of_states_at_the_chemical_potential_per_eV_and_atom_of_the_conductor": 0.201, "the_bulk's_density_of_states": 0.249, "work_function_eV": 4.57, "excess_energy_eV_per_atom": 0.177, "excess_energy_per_nominal_surface_J_m2": 1.38}, "RPBE": {"lengths_scaled_by": 1.0118, "ballistic_conductance_along": {"[1-100]": {"in_quanta_of_2e2_over_h_per_nm_of_width": 6.89, "per_area_of_the_cross_section_per_fOhm_m2": 0.353, "the_bulk's_per_fOhm_m2": 0.255, "over_the_bulk's": 1.39, "quanta_with_the_chemical_potential_shifted_by_eV": {"-0.2": 6.06, "-0.1": 6.75, "+0.1": 6.58, "+0.2": 6.3}}, "[0001]": {"in_quanta_of_2e2_over_h_per_nm_of_width": 4.05, "per_area_of_the_cross_section_per_fOhm_m2": 0.207, "the_bulk's_per_fOhm_m2": 0.377, "over_the_bulk's": 0.55, "quanta_with_the_chemical_potential_shifted_by_eV": {"-0.2": 4.25, "-0.1": 4.14, "+0.1": 4.16, "+0.2": 4.53}}}, "density_of_states_at_the_chemical_potential_per_eV_and_atom_of_the_conductor": 0.192, "the_bulk's_density_of_states": 0.251, "work_function_eV": 4.41, "excess_energy_eV_per_atom": 0.141, "excess_energy_per_nominal_surface_J_m2": 1.08}, "PBEsol+SOC": {"lengths_scaled_by": 0.9998, "ballistic_conductance_along": {"[1-100]": {"in_quanta_of_2e2_over_h_per_nm_of_width": 5.94, "per_area_of_the_cross_section_per_fOhm_m2": 0.308, "the_bulk's_per_fOhm_m2": 0.261, "over_the_bulk's": 1.18, "quanta_with_the_chemical_potential_shifted_by_eV": {"-0.2": 5.02, "-0.1": 5.63, "+0.1": 5.71, "+0.2": 5.35}}, "[0001]": {"in_quanta_of_2e2_over_h_per_nm_of_width": 3.83, "per_area_of_the_cross_section_per_fOhm_m2": 0.199, "the_bulk's_per_fOhm_m2": 0.379, "over_the_bulk's": 0.525, "quanta_with_the_chemical_potential_shifted_by_eV": {"-0.2": 3.76, "-0.1": 3.82, "+0.1": 3.69, "+0.2": 4.33}}}, "density_of_states_at_the_chemical_potential_per_eV_and_atom_of_the_conductor": 0.201, "the_bulk's_density_of_states": 0.254}}, "agreement_on_the_conductance_per_area": {"[1-100]": {"range_across_methods_as_percent_of_their_mean": 14, "it_is": "above the bulk's in every method"}, "[0001]": {"range_across_methods_as_percent_of_their_mean": 10, "it_is": "below the bulk's in every method"}}, "inside_the_film": {"about": "In r²SCAN. The shares of the conductance along [1-100] weigh each state by its projections on the atoms' spheres, which favour d orbitals.", "layers": 7, "spacings_of_the_top_layers_in_the_bulk_and_here_A": [[2.135, 2.157], [2.135, 2.156], [2.135, 2.146]], "percent_of_the_conductance_by_layer_from_the_top": [["Al6Ir2", 22.4], ["Al6Ir2", 12.8], ["Al6Ir2", 10.6], ["Al6Ir2", 8.5], ["Al6Ir2", 10.6], ["Al6Ir2", 12.8], ["Al6Ir2", 22.4]]}, "structure_in_r²SCAN": {"repeat_A": [[7.3947, 0.0, 0.0], [0.0, 7.7377, 0.0]], "currents'_directions": {"[1-100]": [1.0, 0.0, 0.0], "[0001]": [0.0, -1.0, 0.0]}, "atoms_A": [["Ir", 4.89, 1.934, 7.651], ["Ir", 2.504, -1.934, 7.651], ["Al", 2.509, 0.629, 7.385], ["Al", 4.886, 4.498, 7.385], ["Al", 4.886, -0.629, 7.385], ["Al", 2.509, 3.239, 7.385], ["Al", -0.018, 1.934, 7.345], ["Al", 0.018, -1.934, 7.345], ["Ir", 1.157, 1.934, 9.687], ["Ir", 6.237, -1.934, 9.687], ["Al", 6.16, 0.615, 9.529], ["Al", 1.234, 4.484, 9.529], ["Al", 1.234, -0.615, 9.529], ["Al", 6.16, 3.254, 9.529], ["Al", 3.627, 1.934, 9.647], ["Al", 3.767, -1.934, 9.647], ["Ir", 4.867, 1.934, 11.792], ["Ir", 2.527, -1.934, 11.792], ["Al", 2.428, 0.611, 11.733], ["Al", 4.966, 4.48, 11.733], ["Al", 4.966, -0.611, 11.733], ["Al", 2.428, 3.258, 11.733], ["Al", -0.066, 1.934, 11.759], ["Al", 0.066, -1.934, 11.759], ["Ir", 1.17, 1.934, 13.9], ["Ir", 6.225, -1.934, 13.9], ["Al", 6.137, 0.618, 13.9], ["Al", 1.258, 4.487, 13.9], ["Al", 1.258, -0.618, 13.9], ["Al", 6.137, 3.251, 13.9], ["Al", 3.632, 1.934, 13.9], ["Al", 3.763, -1.934, 13.9], ["Ir", 4.867, 1.934, 16.008], ["Ir", 2.527, -1.934, 16.008], ["Al", 2.428, 0.611, 16.067], ["Al", 4.966, 4.48, 16.067], ["Al", 4.966, -0.611, 16.067], ["Al", 2.428, 3.258, 16.067], ["Al", -0.066, 1.934, 16.041], ["Al", 0.066, -1.934, 16.041], ["Ir", 1.157, 1.934, 18.113], ["Ir", 6.237, -1.934, 18.113], ["Al", 6.16, 0.615, 18.271], ["Al", 1.234, 4.484, 18.271], ["Al", 1.234, -0.615, 18.271], ["Al", 6.16, 3.254, 18.271], ["Al", 3.627, 1.934, 18.153], ["Al", 3.767, -1.934, 18.153], ["Ir", 4.89, 1.934, 20.149], ["Ir", 2.504, -1.934, 20.149], ["Al", 2.509, 0.629, 20.415], ["Al", 4.886, 4.498, 20.415], ["Al", 4.886, -0.629, 20.415], ["Al", 2.509, 3.239, 20.415], ["Al", -0.018, 1.934, 20.455], ["Al", 0.018, -1.934, 20.455]]}, "run_times": ["r²SCAN relaxation of a bulk crystal, in VASP, 2 runs (8 atoms): 83 to 162 s each on 16 vCPUs (AMD EPYC, Intel Xeon).", "r²SCAN bands of a bulk crystal, in VASP (8 atoms): 291 s on 32 vCPUs (AMD EPYC).", "PBEsol relaxation of a bulk crystal, in VASP, 2 runs (8 atoms): 23 to 60 s each on 16 vCPUs (AMD EPYC, Intel Xeon).", "PBEsol bands of a bulk crystal, in VASP (8 atoms): 120 s on 32 vCPUs (Intel Xeon).", "RPBE relaxation of a bulk crystal, in VASP, 2 runs (8 atoms): 17 to 88 s each on 16 vCPUs (AMD EPYC).", "RPBE bands of a bulk crystal, in VASP (8 atoms): 118 s on 32 vCPUs (AMD EPYC).", "PBEsol bands with spin–orbit coupling of a bulk crystal, in VASP (8 atoms): 582 s on 32 vCPUs (Intel Xeon).", "PBEsol relaxation of a film, in VASP, 2 runs (56 atoms): 1,980 to 2,788 s each on 32 vCPUs (AMD EPYC, Intel Xeon).", "r²SCAN relaxation of a film, in VASP (56 atoms): 2,600 s on 32 vCPUs (Intel Xeon).", "r²SCAN single point of a film, in VASP, 2 runs (56 atoms): 2,715 to 2,998 s each on 32 vCPUs (AMD EPYC, Intel Xeon).", "r²SCAN bands of a film, in VASP (56 atoms): 4,905 s on 32 vCPUs (AMD EPYC).", "r²SCAN single point of a bulk crystal, in VASP (8 atoms): 347 s on 16 vCPUs (AMD EPYC).", "PBEsol bands of a film, in VASP (56 atoms): 2,494 s on 32 vCPUs (AMD EPYC).", "PBEsol single point of a bulk crystal, in VASP (8 atoms): 83 s on 16 vCPUs (Intel Xeon).", "RPBE bands of a film, in VASP (56 atoms): 3,652 s on 32 vCPUs (Intel Xeon).", "RPBE single point of a bulk crystal, in VASP (8 atoms): 83 s on 16 vCPUs (AMD EPYC).", "PBEsol bands with spin–orbit coupling of a film, in VASP (56 atoms): 9,414 s on 32 vCPUs (Intel Xeon)."]}